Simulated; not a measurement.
{"formula": "Rb2KBi", "space_group": "P6_3/mmc", "property": "orbital make-up of the electronic states", "method": {"name": "r²SCAN+rVV10, with Löwdin's projections of the states", "program": "our DFT code", "known_error": "In our tests on 61 crystals, our DFT code and VASP agreed within 0.05 eV on a centre and 1 point on a share nine times in ten, but another choice of orbitals often changes a share by 10 to 60% of itself, and typically moves a centre by 0.1 eV, or by 0.3 for an early metal's d and 0.7 for a metal's p."}, "notes": ["Our DFT code projects the states on free atoms' orbitals, made orthogonal by Löwdin's method, and our own script averages over energy, so counts and shares are approximate.", "A shell's centre is the mean energy of the middle 80% of its filled states, over all its element's atoms, and its marks are the means around their 10% and 90% points. Its count includes its share of the bonds, so a formally empty shell has one too.", "Energies are from the valence-band top, and states are counted down to −17 eV. A shell may have gaps between its marks, so its centre is a mean and needn't be a level. Weight in a distant band can pull a mark far out, and the centre too.", "The shares of the highest filled and the lowest empty state are means over any states that are degenerate with them. Those within 0.3 eV can differ, since a flatter band nearby can outweigh that state.", "These states are calculated without spin–orbit coupling, which would split Bi 6p and Rb 4p, and could mix or swap the make-up of the band edges.", "The remaining notes are on the crystal's structure and ground state.", "Without spin–orbit coupling, the gap in r²SCAN+rVV10 of a compound of Pb, Bi or Po can be far wider than the real one, as it is in PbTe and Bi₂Te₃.", "With spin–orbit coupling a gap in r²SCAN+rVV10 is usually too narrow, so it needn't be nearer the real one than the gap without."], "caution": "Some of these results are doubtful; see the notes after them.", "structure": {"cell": {"a": 6.223, "c": 11.413}, "sites": [["Rb", "4f", "1/3", "2/3", 0.5839], ["K", "2b", 0, 0, 0.25], ["Bi", "2c", "1/3", "2/3", 0.25]], "relaxed_in": "r²SCAN+rVV10", "starting_structure": "a calculated one, made by putting other elements into a structure from the Materials Project or the Crystallography Open Database and relaxing it with the learned potential PET-OMat"}, "values": {"filled_shells": {"Rb 4p": {"electrons_per_atom": 6.0, "centre_eV": -12.31, "lower_mark_eV": -12.5, "upper_mark_eV": -12.1}, "K 3p": {"electrons_per_atom": 6.0, "centre_eV": -14.83, "lower_mark_eV": -14.9, "upper_mark_eV": -14.8}, "Bi 6s": {"electrons_per_atom": 1.8, "centre_eV": -8.96, "lower_mark_eV": -9.0, "upper_mark_eV": -8.9}, "Bi 6p": {"electrons_per_atom": 4.7, "centre_eV": -0.34, "lower_mark_eV": -0.9, "upper_mark_eV": -0.1}}, "shares_within_0.3_eV_of_the_valence_band_top_percent": {"Bi 6p": 90, "the rest": 10}, "shares_within_0.3_eV_of_the_conduction_band_bottom_percent": {"Bi 6p": 16, "Bi 6s": 14, "the rest": 70}, "shares_of_the_highest_filled_state_percent": {"Bi 6p": 95, "the rest": 5}, "shares_of_the_lowest_empty_state_percent": {"Bi 6s": 17, "the rest": 83}}, "ground_state": {"method": "r²SCAN+rVV10", "program": "our DFT code", "energy_above_hull_meV_per_atom": 1, "magnetic_order": "none"}, "notes_on_the_results": {"notes": ["The highest energy at which Rb 4p holds most of the states is −12.08 eV, and the next band begins 3.00 eV above that. The highest energy at which K 3p holds most of the states is −14.73 eV, and the next band begins 2.20 eV above that.", "At the conduction-band bottom the band is so light that few k-points lie near it, so the shares within 0.3 eV of it may be off by 10 points.", "The rest of the states lies in shells that aren't named, such as most elements' outer s, or in no orbital, as between the atoms. At the conduction-band bottom it is so large that the named shells are a poor description. Most metals' empty p shells aren't projected on, so their neighbours' counts and shares take in part of that weight.", "The remaining notes are on the crystal's structure and ground state.", "Spin–orbit coupling takes the ground state's density of states at the Fermi level from 0.00 to 0.23 per eV per atom."]}, "run_times": {"this_property": ["Our DFT code, r²SCAN+rVV10 single point with density of states (8 atoms, 108 k-points, 605-point k-mesh for the density of states): 13 s on 16 vCPUs (AMD EPYC)."]}}